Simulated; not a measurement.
{"series": "Mo in place of Al at the grain boundaries of IrAl (CsCl type)", "what_changes": "the boundary", "about": "These values are gathered from the members' own records, and the series may have further members that aren't given here. A pair of members is compared in the methods that have both. The methods disagree on it if two put it in opposite orders, each by more than any stated margin, and it's otherwise too close to tell if one is within that margin. Signs are counted likewise. A percentage is null where the mean size is within the margin. Agreement between methods doesn't show that they're right.", "quantities": [{"quantity": "segregation energy, in eV: the guest's lowest form at the boundary less its lowest in the bulk, so negative where it's bound", "methods_and_checks": ["r²SCAN relaxations, from a learned potential's search, with the other methods as single points on those structures, scaled to their own lattices. They're at 0 K, with one guest in a small periodic cell. A guest is kept to its named sort of site, in the bulk too, though it may prefer another. In our tests on 6 cases in conducting compounds, twice the area moved the lowest segregation energy by 0.03 eV on average (3% of the mean size, and at most 0.05 eV), and the change in the work of separation by 0.02 eV on average (2% of the mean size, and at most 0.03 eV). Harder searches on other potentials found a form over 0.05 eV lower, in the bulk or at the boundary, in 1 of 20 random cases, and on the faces in 1 of 20. The wider cells were of NiAl, RuAl and TiN, the searches were in those, ZrN and TaN, and neither had a silicide or an antisite. Too few measurements could be compared to pass or fail our segregation energies in conducting compounds. Against the only one, a loosely measured free energy in NiAl, r²SCAN bound the guest too strongly, by 438% of the measured size."], "members": [{"member": "Σ3 (112)[1-10] symmetric tilt boundary", "r²SCAN": -0.88, "PBEsol": -1.14, "RPBE": -0.96}, {"member": "Σ5 (310)[001] symmetric tilt boundary", "r²SCAN": -1.83, "PBEsol": -1.96, "RPBE": -1.7}, {"member": "Σ3 (111)[1-10] symmetric tilt boundary", "r²SCAN": -2.37, "PBEsol": -2.47, "RPBE": -2.19}], "agreement": {"margin": 0.05, "all methods": {"on_each_member's_sign": {"agree": 3, "disagree": 0}, "on_each_pair's_order": {"agree": 3, "disagree": 0}}, "PBEsol against r²SCAN": {"on_each_member's_sign": {"agree": 3, "disagree": 0}, "on_each_pair's_order": {"agree": 3, "disagree": 0}, "mean_difference": -0.163, "mean_absolute_difference_as_percent_of_the_mean_size": 9.6, "mean_absolute_difference_in_changes_between_members_as_percent_of_their_mean_size": 10.7}, "RPBE against r²SCAN": {"on_each_member's_sign": {"agree": 3, "disagree": 0}, "on_each_pair's_order": {"agree": 3, "disagree": 0}, "mean_difference": 0.0767, "mean_absolute_difference_as_percent_of_the_mean_size": 7.7, "mean_absolute_difference_in_changes_between_members_as_percent_of_their_mean_size": 17.4}}}, {"quantity": "change in the ideal work of separation, in eV for each guest, when the boundary is parted into two free faces, with the guest in its lowest form on or just under either face", "methods_and_checks": ["r²SCAN relaxations, from a learned potential's search, with the other methods as single points on those structures, scaled to their own lattices. They're at 0 K, with one guest in a small periodic cell. A guest is kept to its named sort of site, in the bulk too, though it may prefer another. In our tests on 6 cases in conducting compounds, twice the area moved the lowest segregation energy by 0.03 eV on average (3% of the mean size, and at most 0.05 eV), and the change in the work of separation by 0.02 eV on average (2% of the mean size, and at most 0.03 eV). Harder searches on other potentials found a form over 0.05 eV lower, in the bulk or at the boundary, in 1 of 20 random cases, and on the faces in 1 of 20. The wider cells were of NiAl, RuAl and TiN, the searches were in those, ZrN and TaN, and neither had a silicide or an antisite. Too few measurements could be compared to pass or fail our changes to cohesion in conducting compounds. r²SCAN had the right sign for 0 of 2 guests that mechanical tests find to strengthen NiAl's boundaries, or for 2 of 2 with the guest left where the cut finds it. No other compound was checked."], "members": [{"member": "Σ3 (112)[1-10] symmetric tilt boundary", "r²SCAN": -1.05, "PBEsol": -0.93, "RPBE": -0.88}, {"member": "Σ5 (310)[001] symmetric tilt boundary", "r²SCAN": 0.6, "PBEsol": 0.49, "RPBE": 0.46}, {"member": "Σ3 (111)[1-10] symmetric tilt boundary", "note": "So its faces are metastable, and the value of a guest that disturbs them is unsure by up to about 0.3 eV.", "r²SCAN": 0.4, "PBEsol": 0.4, "RPBE": 0.35}], "agreement": {"margin": 0.05, "all methods": {"on_each_member's_sign": {"agree": 3, "disagree": 0}, "on_each_pair's_order": {"agree": 3, "disagree": 0}}, "PBEsol against r²SCAN": {"on_each_member's_sign": {"agree": 3, "disagree": 0}, "on_each_pair's_order": {"agree": 3, "disagree": 0}, "mean_difference": 0.00333, "mean_absolute_difference_as_percent_of_the_mean_size": 11.2, "mean_absolute_difference_in_changes_between_members_as_percent_of_their_mean_size": 13.9}, "RPBE against r²SCAN": {"on_each_member's_sign": {"agree": 3, "disagree": 0}, "on_each_pair's_order": {"agree": 3, "disagree": 0}, "mean_difference": -0.00667, "mean_absolute_difference_as_percent_of_the_mean_size": 17.6, "mean_absolute_difference_in_changes_between_members_as_percent_of_their_mean_size": 18.8}}}]}